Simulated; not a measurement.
{"formula": "LaY3B24", "space_group": "Pmmm", "property": "relaxed structure and formation energy", "method": {"name": "r²SCAN", "program": "dft", "known_error": "On alloys and other crystals with few anions or none in our tests, it missed measured formation enthalpies by 0.05 eV per atom and volumes by 1.5% on average. Its competing phases and elements may have used any of our builds. Put on one zero, their energies agreed within 0.13 meV per atom in nine of ten, but about one magnetic run in fifty ended in another state."}, "notes": ["A learned potential took the relaxation's first steps, and DFT finished it. No distortion of lower symmetry was looked for, except any that an order of spins or orbitals brings, so the crystal may be unstable against one.", "The hull is built from a list of measured and predicted phases of these elements, in the same method. Most of those were relaxed by a learned potential and then loosely by DFT, which in a few left the potential's cell as it was.", "In our tests the cohesive energies of 22 transition metals missed by 0.4 eV per atom on average, and a compound carries its elements' errors in proportion.", "The states at the Fermi level are averaged over about 0.1 eV.", "A label such as Y1 counts that element's sites, in the structure's order."], "structure": {"cell": {"a": 4.105, "b": 5.817, "c": 11.592}, "sites": [["La", "1a", 0, 0, 0], ["Y", "1c", 0, 0, 0.5], ["Y", "2r", 0, 0.5, 0.2468], ["B", "2k", 0.1991, 0.5, 0], ["B", "2l", 0.199, 0.5, 0.5], ["B", "4v", 0.5, 0.1497, 0.327], ["B", "4v", 0.5, 0.1508, 0.1765], ["B", "4v", 0.5, 0.3504, 0.425], ["B", "4v", 0.5, 0.3496, 0.0758], ["B", "4w", 0.199, 0, 0.2522]], "relaxed_in": "r²SCAN", "before_relaxation": {"source": "a guess, made by putting other elements into another crystal's structure, and relaxing or resizing it with learned potentials", "space_group": "Pmmm", "cell": {"a": 4.098, "b": 5.796, "c": 11.594}, "sites": [["La", "1a", 0, 0, 0], ["Y", "1c", 0, 0, 0.5], ["Y", "2r", 0, 0.5, 0.2552], ["B", "2k", 0.1999, 0.5, 0], ["B", "2l", 0.199, 0.5, 0.5], ["B", "4v", 0.5, 0.1505, 0.3268], ["B", "4v", 0.5, 0.1516, 0.1773], ["B", "4v", 0.5, 0.3496, 0.4253], ["B", "4v", 0.5, 0.3512, 0.0763], ["B", "4w", 0.1995, 0, 0.2528]]}}, "values": {"formation_energy_eV_per_atom": -0.503, "energy_above_hull_meV_per_atom": 11, "cohesive_energy_eV_per_atom": 6.39, "band_gap_eV": 0.0, "states_at_fermi_level_per_eV_per_atom": 0.12, "unenhanced_sommerfeld_coefficient_mJ_per_K2_per_mol_of_atoms": 0.28, "density_g_per_cm3": 3.99, "volume_Å3_per_atom": 9.89, "magnetic_order": "none", "dimensions_of_bonding": 3, "is_polar": false, "nearest_neighbours_Å": {"B–B": 1.63, "Y–B": 2.98, "La–B": 3.02}, "neighbours": {"La": "24 B (12 at 3.02 and 12 at 3.03 Å)", "Y1 and Y2": "24 B at 2.98 to 3.05 Å", "B1, B4 and B6": "5 B at 1.63 to 1.76 Å, 2 Y at 2.98 to 3.00 Å and 2 La at 3.02 to 3.03 Å", "B2, B3 and B5": "5 B at 1.63 to 1.74 Å and 4 Y at 3.00 to 3.05 Å", "B7": "5 B (1 at 1.63, 2 at 1.74 and 2 at 1.75 Å), 3 Y (1 at 2.99 and 2 at 3.02 Å) and 1 La at 3.03 Å"}, "lowest_mixture_of_other_formulas": [{"formula": "YB4", "space_group": "P4/mbm", "share_of_atoms": 0.402, "formation_energy_eV_per_atom": -0.66, "structure_is_from": "the Materials Project"}, {"formula": "YB12", "space_group": "Fm-3m", "share_of_atoms": 0.348, "formation_energy_eV_per_atom": -0.265, "structure_is_from": "the Materials Project"}, {"formula": "LaB6", "space_group": "Pm-3m", "share_of_atoms": 0.25, "formation_energy_eV_per_atom": -0.628, "structure_is_from": "the Materials Project"}], "energy_above_that_mixture_meV_per_atom": 11}, "notes_on_the_results": {"notes": ["The formation energy is relative to double hcp La, hcp Y (ferromagnetic in r²SCAN, unlike the real metal; the moments lower that metal by about 40 meV per Y atom) and α-rhombohedral B.", "Another structure of this formula, one built by analogy with a form of LaCe₃B₂₄, in space group P4/mmm, lies 1 meV per atom below the crystal, which counts as a tie, and has nearly the same volume.", "The relaxed crystal is itself among the listed phases, one built by analogy with a form of LaCe₃B₂₄.", "No moments survive from a start with parallel spins."]}, "run_times": {"relaxation_and_ground_state": ["The learned potential PET-MAD, first guess at the structure, which DFT may not use (28 atoms): 14 s on 4 vCPUs (AMD EPYC).", "r²SCAN single point (28 atoms, 32 k-points, spin-polarised): 18 s on 4 vCPUs (AMD EPYC).", "r²SCAN single point, 3 runs (28 atoms): from 7 s (150 k-points, light settings) to 13 s (324 k-points) on 16 vCPUs (AMD EPYC), summing to 28 s.", "r²SCAN relaxation (28 atoms, 140 k-points, 6 steps): 12 s on 16 vCPUs (AMD EPYC).", "r²SCAN single point with band energies (28 atoms, 180 k-points, bands at 156 k-points): 16 s on 16 vCPUs (AMD EPYC).", "Together these used 17 vCPU-minutes."]}}